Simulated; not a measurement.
{"formula": "TaFeSi", "space_group": "Cmcm", "property": "orbital make-up of the electronic states", "method": {"name": "r²SCAN, with Löwdin's projections of the states", "program": "our DFT code", "known_error": "In our tests on 61 crystals, our DFT code and VASP agreed within 0.05 eV on a centre and 1 point on a share nine times in ten, but another choice of orbitals often changes a share by 10 to 60% of itself, and typically moves a centre by 0.1 eV, or by 0.3 for an early metal's d and 0.7 for a metal's p."}, "notes": ["Our DFT code projects the states on free atoms' orbitals, made orthogonal by Löwdin's method, and our own script averages over energy, so counts and shares are approximate.", "A shell's centre is the mean energy of the middle 80% of its filled states, over all its element's atoms, and its marks are the means around their 10% and 90% points. Its count includes its share of the bonds, so a formally empty shell has one too.", "Energies are from the Fermi level, and states are counted down to −12 eV, or −17 for Ta 5d and Si 3p. A shell may have gaps between its marks, so its centre is a mean and needn't be a level. Weight in a distant band can pull a mark far out, and the centre too.", "Densities of states are of both spins, and are converged to about 5%, except beside narrow peaks and in dips. Those at the Fermi level are averaged over about 0.1 eV, so beside a steep edge they take in its tail.", "The rest of the states lies in shells that aren't named, such as most elements' outer s, or in no orbital, as between the atoms. Most metals' empty p shells aren't projected on, so their neighbours' counts and shares take in part of that weight.", "These states are calculated without spin–orbit coupling, which would split Ta 5d.", "The remaining notes are on the crystal's structure and ground state.", "r²SCAN puts the magnetic metals Cr, Fe and Co too low in energy beside many of their compounds, so one that has been made can seem unstable, most of all where that element is among its competing phases.", "r²SCAN can give a metal moments that are too large, or that the real one lacks, and can choose the wrong order."], "caution": "The crystal's structure or ground state is in some doubt; see the notes after the results.", "values": {"filled_shells": {"Ta 5d": {"electrons_per_atom": 4.2, "centre_eV": -2.85, "lower_mark_eV": -6.6, "upper_mark_eV": -0.8}, "Fe 3d": {"electrons_per_atom": 6.9, "centre_eV": -2.59, "lower_mark_eV": -4.9, "upper_mark_eV": -0.8}, "Si 3p": {"electrons_per_atom": 3.0, "centre_eV": -4.43, "lower_mark_eV": -7.4, "upper_mark_eV": -1.7}}, "states_at_the_fermi_level_per_eV_per_atom": 0.46, "mean_states_per_eV_per_atom_in_ranges_from_the_fermi_level": {"−1.5 to 0 eV": 0.59, "−0.3 to 0 eV": 0.48, "0 to 0.3 eV": 0.47, "0 to 1.5 eV": 0.66}, "shares_at_the_fermi_level_percent": {"Fe 3d": 52, "Ta 5d": 37, "Si 3p": 7, "the rest": 5}, "states_at_the_fermi_level_per_eV_per_atom_of_its_element": {"Ta 5d": 0.51, "Fe 3d": 0.72, "Si 3p": 0.1}}, "structure": {"cell": {"a": 3.67, "b": 9.091, "c": 4.846}, "sites": [["Ta", "4c", 0, 0.287, 0.25], ["Fe", "4a", 0, 0, 0], ["Si", "4c", 0, 0.5845, 0.25]], "relaxed_in": "r²SCAN", "starting_structure": "a calculated one from the Alexandria database"}, "ground_state": {"method": "r²SCAN", "program": "our DFT code", "energy_above_hull_meV_per_atom": 39, "magnetic_order": "antiferromagnetic"}, "notes_on_the_results": {"notes": ["Within 1.5 eV of the Fermi level the density of states, per eV and atom and averaged over about 0.1 eV, is highest (0.95) at +1.00 eV. Within 1.5 eV of the Fermi level it is lowest (0.39) at −0.60 eV.", "The remaining notes are on the crystal's structure and ground state.", "The crystal lies 39 meV per atom above another structure of this formula, one from the Materials Project in space group Pnma.", "In its magnetic order, a distortion strains the crystal by up to 0.3% and shifts atoms by up to 0.01 Å, which is averaged out in the structure that is given."]}, "run_times": {"this_property": ["Our DFT code, r²SCAN single point with density of states (12 atoms, 384 k-points, 1,960-point k-mesh for the density of states, spin-polarised): 97 s on 16 vCPUs (Intel Xeon)."]}}